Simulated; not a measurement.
{"formula": "HgPbP14", "space_group": "Pnma", "property": "orbital make-up of the electronic states", "method": {"name": "r²SCAN, with Löwdin's projections of the states", "program": "our DFT code", "known_error": "In our tests on 61 crystals, our DFT code and VASP agreed within 0.05 eV on a centre and 1 point on a share nine times in ten, but another choice of orbitals often changes a share by 10 to 60% of itself, and typically moves a centre by 0.1 eV, or by 0.3 for an early metal's d and 0.7 for a metal's p."}, "notes": ["Our DFT code projects the states on free atoms' orbitals, made orthogonal by Löwdin's method, and our own script averages over energy, so counts and shares are approximate.", "A shell's centre is the mean energy of the middle 80% of its filled states, over all its element's atoms, and its marks are the means around their 10% and 90% points. Its count includes its share of the bonds, so a formally empty shell has one too.", "Energies are from the valence-band top, and states are counted down to −17 eV. A shell may have gaps between its marks, so its centre is a mean and needn't be a level. Weight in a distant band can pull a mark far out, and the centre too.", "The shares of the highest filled and the lowest empty state are means over any states that are degenerate with them. Those within 0.3 eV can differ, since a flatter band nearby can outweigh that state.", "The rest of the states lies in shells that aren't named, such as most elements' outer s, or in no orbital, as between the atoms. Most metals' empty p shells aren't projected on, so their neighbours' counts and shares take in part of that weight.", "These states are calculated without spin–orbit coupling, which would split Hg 5d and Pb 6p."], "caution": "The crystal's structure or ground state is in some doubt; see the notes after the results.", "values": {"filled_shells": {"Hg 5d": {"electrons_per_atom": 9.9, "centre_eV": -6.92, "lower_mark_eV": -7.9, "upper_mark_eV": -5.7}, "Pb 6s": {"electrons_per_atom": 1.9, "centre_eV": -7.27, "lower_mark_eV": -10.1, "upper_mark_eV": -2.3}, "Pb 6p": {"electrons_per_atom": 1.8, "centre_eV": -2.82, "lower_mark_eV": -9.3, "upper_mark_eV": -0.5}, "P 3p": {"electrons_per_atom": 3.4, "centre_eV": -3.83, "lower_mark_eV": -9.8, "upper_mark_eV": -0.9}}, "shares_within_0.3_eV_of_the_valence_band_top_percent": {"P 3p": 82, "Pb 6p": 6, "Pb 6s": 2, "Hg 5d": 2, "the rest": 8}, "shares_within_0.3_eV_of_the_conduction_band_bottom_percent": {"P 3p": 64, "Pb 6p": 6, "the rest": 29}, "shares_of_the_highest_filled_state_percent": {"P 3p": 81, "Pb 6p": 8, "Pb 6s": 1, "Hg 5d": 1, "the rest": 10}, "shares_of_the_lowest_empty_state_percent": {"P 3p": 56, "Pb 6p": 8, "the rest": 36}}, "structure": {"cell": {"a": 13.229, "b": 9.874, "c": 11.041}, "sites": [["Hg", "4c", 0.1851, 0.25, -0.0004], ["Pb", "4c", 0.3256, 0.25, 0.5917], ["P", "4c", 0.0279, 0.25, 0.8395], ["P", "4c", 0.0887, 0.25, 0.3936], ["P", "4c", 0.3276, 0.25, 0.8464], ["P", "4c", 0.4502, 0.25, 0.2233], ["P", "8d", 0.0249, 0.5766, 0.8472], ["P", "8d", 0.0799, 0.5784, 0.4107], ["P", "8d", 0.0598, 0.0831, 0.7128], ["P", "8d", 0.1387, 0.0484, 0.1357], ["P", "8d", 0.1788, 0.0771, 0.326]], "relaxed_in": "r²SCAN", "starting_structure": "a measured one from the Crystallography Open Database"}, "ground_state": {"method": "r²SCAN", "program": "our DFT code", "energy_above_hull_meV_per_atom": 0, "magnetic_order": "none"}, "notes_on_the_results": {"notes": ["The remaining notes are on the crystal's structure and ground state.", "The crystal's relaxation moved far from the starting structure.", "Its volume ends 6% larger than in the measured structure from which it began, which is beyond the usual error.", "Spin–orbit coupling narrows the gap in r²SCAN little, if at all. In our tests on such compounds of Pb, Bi or Po, that gap was typically 20 to 30% narrower than HSE06's, which may itself be too wide."]}, "run_times": {"this_property": ["Our DFT code, r²SCAN single point with density of states (64 atoms, 3×3×3 k-mesh, 150-point k-mesh for the density of states): 3.5 min on 16 vCPUs (AMD EPYC)."]}}